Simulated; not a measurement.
{"formula": "LaSi5", "space_group": "C2/m", "property": "relaxed structure and formation energy", "method": {"name": "r²SCAN", "program": "dft", "known_error": "On alloys and other crystals with few anions or none in our tests, it missed measured formation enthalpies by 0.05 eV per atom and volumes by 1.5% on average. Its competing phases and elements may have used one too. Put on one zero, their energies agreed within 0.13 meV per atom in nine of ten, but about one magnetic run in fifty ended in another state."}, "notes": ["The hull is built from a list of measured and predicted phases of these elements, in the same method. Most of those were relaxed by a learned potential and then loosely by DFT, which in a few left the potential's cell as it was.", "The states at the Fermi level are averaged over about 0.1 eV.", "A label such as Si1 counts that element's sites, in the structure's order.", "The formation energy is relative to double hcp La and diamond Si.", "Our list of phases has no other structure of this formula, so none was compared."], "structure": {"cell": {"a": 15.022, "b": 3.919, "c": 8.913, "beta": 106.36}, "sites": [["La", "4i", 0.0788, 0, 0.2565], ["Si", "4i", 0.1389, 0, 0.6967], ["Si", "4i", 0.1682, 0, -0.0262], ["Si", "4i", 0.261, 0, 0.5798], ["Si", "4i", 0.4314, 0, 0.0374], ["Si", "4i", 0.4517, 0, 0.3722]], "relaxed_in": "r²SCAN", "before_relaxation": {"source": "a calculated one from the Materials Project", "space_group": "C2/m", "cell": {"a": 15.087, "b": 3.989, "c": 8.435, "beta": 108.44}, "sites": [["La", "4i", 0.0667, 0, 0.2716], ["Si", "4i", 0.1501, 0, 0.7085], ["Si", "4i", 0.1752, 0, 0.0028], ["Si", "4i", 0.2691, 0, 0.5844], ["Si", "4i", 0.4258, 0, 0.0225], ["Si", "4i", 0.4382, 0, 0.3746]]}}, "values": {"formation_energy_eV_per_atom": -0.166, "energy_above_hull_meV_per_atom": 187, "cohesive_energy_eV_per_atom": 4.71, "band_gap_eV": 0.0, "states_at_fermi_level_per_eV_per_atom": 0.1, "unenhanced_sommerfeld_coefficient_mJ_per_K2_per_mol_of_atoms": 0.23, "density_g_per_cm3": 3.69, "volume_Å3_per_atom": 20.98, "magnetic_order": "none", "dimensions_of_bonding": 3, "is_polar": false, "nearest_neighbours_Å": {"Si–Si": 2.33, "La–Si": 3.11}, "neighbours": {"La": "13 Si at 3.11 to 3.77 Å and 2 La at 3.92 Å [2 more Si at 3.98 Å]", "Si1": "4 Si (1 at 2.35, 2 at 2.37 and 1 at 2.38 Å) and 2 La at 3.41 and 3.77 Å [2 more Si at 3.46 Å]", "Si2": "3 Si (1 at 2.38 and 2 at 2.45 Å) and 1 La at 3.17 Å [2 more Si at 3.07 Å]", "Si3": "3 Si (1 at 2.35 and 2 at 2.39 Å) and 3 La (2 at 3.13 and 1 at 3.37 Å)", "Si4": "3 Si (1 at 2.34 and 2 at 2.45 Å) and 4 La (2 at 3.18 and 2 at 3.24 Å) [1 more Si at 2.91 Å]", "Si5": "3 Si (1 at 2.33 and 2 at 2.37 Å) and 2 La at 3.11 Å [1 more Si at 2.91 Å]"}, "lowest_mixture_of_other_formulas": [{"formula": "LaSi2", "space_group": "I4_1/amd", "share_of_atoms": 0.5, "formation_energy_eV_per_atom": -0.705, "structure_is_from": "the Materials Project"}, {"formula": "Si", "share_of_atoms": 0.5}], "energy_above_that_mixture_meV_per_atom": 187}, "measured": ["The measured superconducting critical temperature is 11.5 K (quoted by de la Venta et al., Journal of Magnetism and Magnetic Materials, 2013)."], "notes_on_the_results": {"notes": ["DFT reaches this structure both by itself and after a learned potential has taken the relaxation's first steps. No distortion of lower symmetry was looked for, except any that an order of spins or orbitals brings, so the crystal may be unstable against one.", "No moments survive from a start with parallel spins.", "It has no gap, as the valence and conduction bands overlap, by at least 0.27 eV."]}, "run_times": {"relaxation_and_ground_state": ["The learned potential PET-MAD, first guess at the structure, which DFT may not use (12 atoms): 16 s on 4 vCPUs (AMD EPYC).", "r²SCAN single point, 3 runs (12 atoms): from 13 s (36 k-points, spin-polarised) to 15 s (144 k-points, light settings) on 4 vCPUs (AMD EPYC), summing to 42 s.", "r²SCAN single point, 2 runs (12 atoms): 8 s (144 k-points, spin-polarised, light settings) and 9 s (400 k-points) on 16 vCPUs (AMD EPYC).", "r²SCAN relaxation, 2 runs (12 atoms, 8 steps): 12 s (80 k-points) and 13 s (160 k-points) on 16 vCPUs (AMD EPYC).", "r²SCAN single point with band energies, 3 runs (12 atoms, 200 k-points): from 9 s (bands at 45 k-points) to 13 s (bands at 282 k-points) on 16 vCPUs (AMD EPYC), summing to 32 s.", "Together these used 24 vCPU-minutes."]}}